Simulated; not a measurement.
{"formula": "Ti8In4CN3", "space_group": "P-3m1", "property": "plasma frequency and Fermi velocity", "method": {"name": "r²SCAN", "program": "The DFT code and BoltzTraP2 26.3.1", "known_error": "In our tests on 28 metals, its plasma frequencies missed the measured ones by 13% in the median and were mostly too high, most of all in the magnets Fe and FeSn, at 1.7 and 2.6 times the measured."}, "notes": ["BoltzTraP2 interpolated the bands from 4919 irreducible k-points. The sums over the Fermi surface are at 300 K, without spin–orbit coupling. The plasma frequency is Drude's, unscreened. All electrons are taken to have one mean free path λ, which isn't calculated. Correlations that make electrons heavier are left out."], "values": {"plasma_frequency_eV": 2.81, "rms_fermi_velocity_1e5_m_per_s": 2.8, "resistivity_times_mean_free_path_1e-16_ohm_m2": 21.3, "lowest_plasma_frequency_eV": 1.89, "highest_plasma_frequency_eV": 3.17, "resistivity_times_mean_free_path_along_best_axis_1e-16_ohm_m2": 16.1, "resistivity_times_mean_free_path_along_worst_axis_1e-16_ohm_m2": 59.6}, "structure": {"cell": {"a": 3.096, "c": 27.961}, "sites": [["Ti", "2d", "1/3", "2/3", 0.04], ["Ti", "2d", "1/3", "2/3", 0.2121], ["Ti", "2d", "1/3", "2/3", 0.5394], ["Ti", "2d", "1/3", "2/3", 0.7098], ["In", "2d", "1/3", "2/3", 0.3754], ["In", "2d", "1/3", "2/3", 0.8735], ["C", "1a", 0, 0, 0], ["N", "1b", 0, 0, 0.5], ["N", "2c", 0, 0, 0.2509]], "relaxed_in": "r²SCAN", "starting_structure": "a calculated one, made by putting other elements into a structure from the Materials Project or the Crystallography Open Database and relaxing it with the learned potential PET-OMat"}, "ground_state": {"method": "r²SCAN", "program": "dft", "energy_above_hull_meV_per_atom": 0, "magnetic_order": "none"}, "notes_on_the_results": {"notes": ["The plasma frequency is 3.17 eV in the ab plane and 1.89 along c, with a root mean square of 2.81. On their own k-mesh, these sums have 0.56 states per eV and atom at the Fermi level.", "The resistivity times λ is 16.1 × 10⁻¹⁶ Ω m² in the ab plane and 59.6 along c, with a harmonic mean of 21.3."]}, "run_times": {"this_property": ["r²SCAN single point with band energies, 15 runs (16 atoms, 225 k-points): from 9 s (bands at 48 k-points) to 71 s (bands at 1,230 k-points) on 16 vCPUs (AMD EPYC), summing to 9.7 min.", "BoltzTraP2, band interpolation and Boltzmann transport, 5 runs (16 atoms, 14 bands): from 3 s (48 irreducible k-points) to 34 s (2,150 irreducible k-points) on 4 vCPUs (AMD EPYC), summing to 55 s.", "BoltzTraP2, band interpolation and Boltzmann transport (16 atoms, 14 bands, 4,919 irreducible k-points): 1.8 min on 32 vCPUs (AMD EPYC).", "Together these used 3.6 vCPU-hours."]}}